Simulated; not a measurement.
{"formula": "TaMo6", "space_group": "C2/m", "property": "electric field gradients and quadrupole couplings", "method": {"name": "r²SCAN", "program": "dft", "known_error": "In our tests on 74 crystals, 83 quadrupole couplings of various elements lay typically 10% from the measured ones, and within 25% four times in five, though small ones can be far off."}, "notes": ["The gradients are for atoms at rest. Vzz is the tensor's principal value of largest size. A coupling is the size of eQVzz/h, for the isotope's tabulated quadrupole moment Q (Stone, IAEA, INDC(NDS)-0833, 2021). A site's number counts its element's sites in the structure's order.", "Spin–orbit coupling is left out, which can move the gradients at and beside Ta. In our tests it moved some heavy elements' by next to nothing, and Bi's in Bi₂Se₃ by over half."], "caution": "Some of these results are doubtful; see the notes after them.", "values": {"sites": {"Ta": {"Vzz_1e21_V_per_m2": 0.98, "asymmetry": 0.49, "isotope": "181Ta", "quadrupole_coupling_size_MHz": 75.2, "highest_NQR_line_MHz": 15.7}, "Mo1": {"Vzz_1e21_V_per_m2": -0.45, "asymmetry": 0.3, "Vzz_axis": "at 55° to its shortest bond (to Mo)", "isotope": "95Mo", "quadrupole_coupling_size_MHz": 0.242, "highest_NQR_line_MHz": 0.071}, "Mo2": {"Vzz_1e21_V_per_m2": 1.05, "asymmetry": 0.65, "Vzz_axis": "at 61° to its shortest bond (to Mo)", "isotope": "95Mo", "quadrupole_coupling_size_MHz": 0.561, "highest_NQR_line_MHz": 0.157}, "Mo3": {"Vzz_1e21_V_per_m2": -0.41, "asymmetry": 0.28, "Vzz_axis": "at 89° to its shortest bond (to Mo)", "isotope": "95Mo", "quadrupole_coupling_size_MHz": 0.216, "highest_NQR_line_MHz": 0.064}}}, "structure": {"cell": {"a": 9.51, "b": 4.483, "c": 5.255, "beta": 95.65}, "sites": [["Ta", "2a", 0, 0, 0], ["Mo", "4i", 0.1434, 0, 0.5671], ["Mo", "4i", 0.2873, 0, 0.1422], ["Mo", "4i", 0.4281, 0, 0.7108]], "relaxed_in": "r²SCAN", "starting_structure": "a calculated one from the Alexandria database"}, "ground_state": {"method": "r²SCAN", "program": "dft", "energy_above_hull_meV_per_atom": 6, "magnetic_order": "none"}, "notes_on_the_results": {"notes": ["At Mo1, a coarser mesh of k-points changes the gradient by 10%.", "At Mo3, a coarser mesh of k-points changes the gradient by 20%.", "By Löwdin's projections, Mo1's d orbitals hold 5.24 electrons, and dxy + dx²−y² − (dxz + dyz)/2 − dz² is −0.01, with z along the axis of Vzz; Mo2's d orbitals hold 5.24 electrons, and dxy + dx²−y² − (dxz + dyz)/2 − dz² is −0.01, with z along the axis of Vzz; Mo3's d orbitals hold 5.28 electrons, and dxy + dx²−y² − (dxz + dyz)/2 − dz² is +0.01, with z along the axis of Vzz. These counts move charge from anions to cations, so they compare only between sites with like neighbours, and to about 0.03 electron. A positive imbalance makes Vzz more positive, but uneven p orbitals, which aren't counted, often outweigh it.", "At Ta, a coarser mesh of k-points may change the gradient by up to a quarter, or by 0.04 × 10²¹ V/m² where it is small.", "The remaining notes are on the crystal's structure and ground state.", "Another structure of this formula, one from Alexandria in space group I4/mmm, lies 6 meV per atom below the crystal."]}, "run_times": {"this_property": ["r²SCAN single point with electric field gradients, 2 runs (7 atoms): 25 s (1,764 k-points) and 61 s (3,888 k-points) on 16 vCPUs (Intel Xeon).", "r²SCAN single point (7 atoms, 864 k-points): 25 s on 16 vCPUs (Intel Xeon).", "Together these used 30 vCPU-minutes."]}}